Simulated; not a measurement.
{"formula": "NiPd8Pt2", "space_group": "C2/m", "property": "magnetocrystalline anisotropy and orbital moments", "method": {"name": "r²SCAN with spin–orbit coupling, in the projected form, by second variation, summed by tetrahedra", "program": "dft", "known_error": "On 20 ferromagnetic metals in our tests, given their measured structures and orders, it had the measured easy direction for 16 and the anisotropy constant within a factor of two for 10, but another order can reverse its sign. r²SCAN has no unique form for spins that can tilt. On 60 random magnets with small cells, in the DFT code but with smearing, older PAW data and coarser k-meshes, the spin–orbit part in its multicollinear form, which we trust less, differed from the projected form's by a median of 21%, and had the other sign for 6. In the projected form, second variation came within 10% of self-consistent runs for 56 of the 58 of those that had both."}, "notes": ["The anisotropy field is 2K/M, the magnetic hardness is √(K/μ₀M²), and the bound on the energy product is for a coercivity as large as that field.", "With so heavy an element, second variation can be a third off a self-consistent result.", "The anisotropy is for 0 K, and includes the dipolar energy. We haven't tested the orbital moments against measurements.", "An element's sites are numbered as they come in the structure.", "The remaining notes are on the crystal's structure and ground state.", "r²SCAN can give a metal moments that are too large, or that the real one lacks, and can choose the wrong order."], "values": {"anisotropy_constant_MJ_per_m3": 2.25, "anisotropy_energy_meV_per_magnetic_atom": 2.3, "easy_axis": "[−0.29 0 1]", "hard_axis": "[0.55 0 1]", "direction_is_clear_of_the_k_point_error": true, "anisotropy_field_T": 18, "magnetic_hardness_parameter": 5.32, "bound_on_the_energy_product_kJ_per_m3": 20, "spin_magnetisation_T": 0.32, "orbital_moments_μB": {"spins along [−0.29 0 1]": {"Ni": 0.076, "Pd1": 0.016, "Pd2": 0.019, "Pd3": 0.016, "Pd4": 0.042, "Pt": 0.14}, "spins along b": {"Ni": 0.081, "Pd1": 0.022, "Pd2": 0.015, "Pd3": 0.022, "Pd4": 0.032, "Pt": 0.134}}}, "structure": {"cell": {"a": 14.063, "b": 3.897, "c": 6.111, "beta": 104.84}, "sites": [["Ni", "2a", 0, 0, 0], ["Pd", "4i", 0.0887, 0, 0.4432], ["Pd", "4i", 0.18, 0, 0.9081], ["Pd", "4i", 0.3658, 0, 0.823], ["Pd", "4i", 0.4561, 0, 0.268], ["Pt", "4i", 0.2748, 0, 0.3666]], "relaxed_in": "r²SCAN", "starting_structure": "a calculated one from the Alexandria database"}, "ground_state": {"method": "r²SCAN", "program": "dft", "energy_above_hull_meV_per_atom": 28, "magnetic_order": "ferromagnetic"}, "notes_on_the_results": {"notes": ["Spin–orbit coupling is added to the collinear state by second variation. In r²SCAN the spin moments within atomic spheres are Ni 1.31, Pd1 0.35, Pd2 0.28, Pd3 0.32, Pd4 0.36, Pt 0.33 μB. The magnetic atoms are taken to be those of Ni.", "The easiest direction is [−0.29 0 1]. Spins along b cost 2.28 meV per magnetic atom more, and along [0.55 0 1], the hardest, 3.51. The barrier between the first two is K = 2.25 MJ/m³, to within about 0.10 from the k-points and how they are summed.", "In meV per magnetic atom, the energy along b less that along [−0.29 0 1] is made of +2.10 from spin–orbit coupling in second variation with smearing, +0.18 from removing the smearing and +0.00 from the dipolar fields between the atoms (without a sample's shape). Half the change in each element's spin–orbit energy is Ni +0.00, Pd −0.65, Pt +1.80. That splits what two elements cause together equally between them, and would add up to the first part if second order were exact. Here the shares add up to +1.16, which is far from it, so they are at best a rough guide to which element causes the anisotropy.", "Orbital moments are means over a site's atoms, projected on orthogonalised (Löwdin) atomic orbitals, in second variation, and positive where parallel to the atom's spin.", "The dipolar part is summed over the spin density of the run without spin–orbit coupling. It leaves out each atom's field on itself, taking an atom to be all the points that lie nearest to it.", "In its projected form, r²SCAN sees the spin density only along the direction that is being tested, so a tilt of the spins away from that direction has no exchange field.", "The finest k-mesh has 7,290 points. The directions' energies are summed on it by tetrahedra, which have no smearing but converge more slowly with the k-mesh. The density, the spin and orbital moments and the elements' shares have a Gaussian smearing of 0.1 eV. The PAW data and the cutoff, of 627 eV, are the defaults of the DFT code."]}, "run_times": {"this_property": ["r²SCAN single point (11 atoms, 270 k-points, spin-polarised): 2.4 min on 8 vCPUs (Intel Xeon).", "NumPy and SciPy, dipolar sum over the spin density: 9 s on 8 vCPUs (Intel Xeon).", "r²SCAN single point with force-theorem magnetic anisotropy, continued from the converged state, 2 runs (11 atoms, 270 k-points, spin-polarised): 12 min (2,160-point k-mesh for the non-self-consistent bands) and 30 min (7,290-point k-mesh for the non-self-consistent bands) on 8 vCPUs (Intel Xeon).", "Together these used 6.0 vCPU-hours."]}}